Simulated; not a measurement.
{"formula": "CaZnGe", "space_group": "P-6m2", "property": "Seebeck coefficient against doping and temperature", "of": {"carriers": "electrons"}, "method": {"name": "Boltzmann equation at a constant relaxation time, on r²SCAN's bands with spin–orbit coupling", "program": "The DFT code and BoltzTraP2 26.3.1", "known_error": "In our tests on six undoped semimetals at 300 K, it had the wrong sign in four, and missed the measured coefficients by 9 to 177 μV/K. In later tests with the DFT code on ScAs and WSi₂, whose bands overlap by over 1 eV, it had the right signs, and missed their small coefficients by up to 7 μV/K. Our only test on a doped crystal whose bands overlap by over 0.1 eV in r²SCAN was Cu₃SbSe₄, which is really a semiconductor, and there it missed measured coefficients by up to 340 μV/K. Our checks add no k-points between the lines that a note describes, so a value can occasionally be off by several times what they show, above all where many bands cross near an edge, as in a supercell."}, "notes": ["Each mass is that of one parabolic band with as many electrons and the same conductivity or Seebeck coefficient. Those are of the electrons alone, and count the undoped crystal's own among them.", "The values without an axis are for grains of all orientations side by side.", "While one sign of carrier conducts, the coefficient depends on how the relaxation time changes with energy, and not on its length. The second set of values has scattering in proportion to the density of states, which in doped crystals missed measurements by more, nearly always falling short, and sometimes had the wrong sign. Among undoped semimetals it had the measured sign in CoSi, NbP, NbAs, TaAs and ScAs, but on r²SCAN's bands not in Fe₂VAl.", "Doping only moves the Fermi level in the static crystal's bands, which is crude at 10²¹ per cm³. Phonon drag and polarons are left out, and whether the crystal can be so doped or so heated isn't calculated."], "caution": "Some of these results are doubtful; see the notes after them.", "values": {"net_doping_per_cm3": [1e+18, 1e+19, 1e+20, 1e+21], "seebeck_coefficient_microvolt_per_K": {"300 K": [-11, -11, -11, -6], "600 K": [-7, -7, -7, -6], "900 K": [3, 3, 2, -1]}, "seebeck_coefficient_with_scattering_by_density_of_states_microvolt_per_K": {"300 K": [29, 29, 23, -1], "600 K": [66, 65, 63, 27], "900 K": [63, 63, 62, 43]}, "seebeck_coefficient_by_axis_microvolt_per_K": {"a": {"300 K": [-6, -6, -7, -4], "600 K": [-1, -1, -2, -4], "900 K": [9, 9, 8, 2]}, "c": {"300 K": [-43, -43, -40, -12], "600 K": [-57, -56, -53, -21], "900 K": [-53, -53, -51, -25]}}, "conductivity_over_relaxation_time_1e18_per_ohm_m_s": {"300 K": [97, 97, 98, 110], "600 K": [97, 97, 98, 100], "900 K": [100, 100, 100, 100]}, "conductivity_over_relaxation_time_by_axis_1e18_per_ohm_m_s": {"a": {"300 K": [130, 130, 130, 140], "600 K": [130, 130, 130, 130], "900 K": [140, 140, 140, 130]}, "c": {"300 K": [34, 34, 35, 44], "600 K": [31, 31, 32, 39], "900 K": [28, 28, 29, 35]}}, "undoped_seebeck_coefficient_microvolt_per_K": {"300 K": -11, "600 K": -7, "900 K": 3}, "undoped_seebeck_coefficient_with_scattering_by_density_of_states_microvolt_per_K": {"300 K": 29, "600 K": 66, "900 K": 63}, "undoped_seebeck_coefficient_by_axis_microvolt_per_K": {"a": {"300 K": -6, "600 K": -1, "900 K": 9}, "c": {"300 K": -43, "600 K": -57, "900 K": -53}}, "undoped_conductivity_over_relaxation_time_1e18_per_ohm_m_s": {"300 K": 97, "600 K": 97, "900 K": 100}, "undoped_conductivity_over_relaxation_time_by_axis_1e18_per_ohm_m_s": {"a": {"300 K": 130, "600 K": 130, "900 K": 140}, "c": {"300 K": 34, "600 K": 31, "900 K": 28}}, "undoped_carriers_of_each_sign_per_cm3": {"300 K": 8.1e+20, "600 K": 8.6e+20, "900 K": 9.4e+20}, "fermi_level_above_the_conduction_band_bottom_eV": {"300 K": [0.1, 0.11, 0.11, 0.18], "600 K": [0.09, 0.1, 0.1, 0.17], "900 K": [0.08, 0.08, 0.09, 0.17]}, "conductivity_mass_in_electron_masses": {"300 K": [0.85, 0.85, 0.87, 0.99], "600 K": [0.96, 0.96, 0.97, 1.1], "900 K": [1.1, 1.1, 1.1, 1.2]}, "seebeck_mass_in_electron_masses": {"300 K": [2.4, 2.4, 2.4, 1.7], "600 K": [2.0, 2.0, 2.0, 1.6], "900 K": [1.7, 1.7, 1.7, 1.4]}, "highest_power_factor_over_relaxation_time_1e10_W_per_m_K2_s": {"300 K": null, "600 K": 0.64, "900 K": 0.013}, "doping_at_that_power_factor_per_cm3": {"300 K": null, "600 K": 4e+20, "900 K": 9e+20}, "seebeck_coefficient_at_that_power_factor_microvolt_per_K": {"300 K": null, "600 K": -8, "900 K": -1}, "overlap_of_these_bands_eV": 0.86}, "structure": {"cell": {"a": 4.229, "c": 12.68}, "sites": [["Ca", "1a", 0, 0, 0], ["Ca", "2g", 0, 0, 0.3347], ["Zn", "1d", "1/3", "2/3", 0.5], ["Zn", "2i", "2/3", "1/3", 0.1663], ["Ge", "1f", "2/3", "1/3", 0.5], ["Ge", "2h", "1/3", "2/3", 0.1718]], "relaxed_in": "r²SCAN", "starting_structure": "a calculated one from the Open Quantum Materials Database"}, "ground_state": {"method": "r²SCAN", "program": "dft", "energy_above_hull_meV_per_atom": 19, "magnetic_order": "none"}, "notes_on_the_results": {"notes": ["The undoped crystal's own electrons and holes change the coefficient by 10 μV/K or more up to 10²¹ per cm³ at 300 K, up to 10²¹ at 600 K and up to 10²¹ at 900 K, and the second set's often at heavier doping and lower temperature too. Those values, of which some even have their sign reversed, hang on the overlap, and on giving electrons and holes the same relaxation time. r²SCAN can close a real gap. HSE06 gives these bands no gap.", "The bands have an overlap of 0.86 eV, against an overlap of 0.79 eV without spin–orbit coupling. A narrow gap or an overlap can change much with the method, and these results with it.", "The sums count the calculated bands' states within 1.2 eV of the band edges, with BoltzTraP2's limit on the Fermi function's argument (fd._FD_XMAX) set to 60. For the second set, our script finds the mean squared velocity at each energy in bins of 0.005 meV, on up to eight randomly shifted k-meshes.", "BoltzTraP2 interpolated the bands from 961 k-points that symmetry leaves distinct, and misses further points in and around the overlap by about 1 meV. The crystal's lattice planes lie up to 12.7 Å apart, so each k-point near a band edge was put on a line of 12 across the zone, at right angles to those planes. As a check, the sums were repeated with lines of half as many, and with a Fourier series that is smoother from one line to the next, and on a coarser mesh of the interpolated bands, each time with other random shifts. That changes the given tables of Seebeck coefficients and conductivities by 1% or less, with a coefficient's size taken as at least 86 μV/K and at most 500. Any that it changes by over 5%, or doesn't give, is null, as is an axis's coefficient wherever its conductivity is. So is any mass or power factor that rests on one, or itself changes by over 10%, or whose best doping isn't settled.", "If the real crystal has a gap, even HSE06 may leave it too narrow or closed, since the structure was relaxed without one, which can move the bonds that set it.", "The undoped values hang on the overlap, and the coefficient above all on the assumption that electrons and holes have the same relaxation time. At 300 and 600 K the two sets disagree even in its sign, so the bands alone don't settle it.", "The highest power factor is sought among the dopings of 10¹⁷ to 10²¹ per cm³ that give the coefficient the carriers' own sign, and leave the Fermi level within 0.5 eV of the overlap. At 600 and 900 K its coefficient is under 100 μV/K in size, so the carriers' own conduction of heat would leave a poor thermoelectric.", "The remaining notes are on the crystal's structure and ground state.", "The crystal lies 19 meV per atom above another structure of this formula, one from the Materials Project in space group P6_3/mmc."]}, "run_times": {"this_property": ["r²SCAN+SOC single point with band energies, 4 runs (9 atoms, 400 k-points): from 17 s (bands at 24 k-points) to 82 s (bands at 247 k-points) on 16 vCPUs (AMD EPYC), summing to 3.8 min.", "r²SCAN+SOC single point with band energies, 2 runs (9 atoms, 400 k-points): 4.8 min (bands at 166 k-points) and 16 min (bands at 167 k-points) on 4 vCPUs (Intel Xeon).", "BoltzTraP2, band interpolation and Boltzmann transport, 4 runs (9 atoms, 24 bands): from 66 s to 2.8 min (both of those: 961 irreducible k-points) on 4 vCPUs (AMD EPYC), summing to 7.1 min.", "Together these used 2.9 vCPU-hours."]}}